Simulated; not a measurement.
{"formula": "Ca3BCNCl2", "space_group": "Pnma", "property": "refractive index and optical absorption", "method": {"name": "r²SCAN by independent particles, moved to HSE06's gap, without excitons, local fields, phonons or spin–orbit coupling", "program": "dft", "known_error": "In our tests on 54 crystals with direct gaps over 1.2 eV, it missed the refractive index measured below the gap by 3% on average, while Abbe numbers were about a quarter too high, and absorption near the edge was often only half the measured."}, "notes": ["Local fields, which are strong in a molecule or a molecular ion, would lower the index most along its bonds, and can halve the birefringence.", "The onsets share the error of HSE06's gap. In our tests on 150 semiconductors to which it gave 1 to 4 eV, HSE06 missed the measured gap by 0.3 eV on average, and was up to about 1 eV too narrow in ionic ones.", "The remaining notes are on the crystal's structure and ground state.", "The gap in r²SCAN is typically 20 to 30% too narrow, by our tests."], "values": {"refractive_index_at_long_wavelengths": 2.02, "electronic_permittivity": 4.07, "refractive_index_at_589_nm": 2.1, "refractive_index_at_589_nm_by_polarisation": {"along a": 2.04, "along b": 2.01, "along c": 2.25}, "birefringence_at_long_wavelengths": 0.186, "birefringence_at_589_nm": 0.243, "abbe_number": 15, "onset_of_direct_absorption_at_1_per_μm_eV": 3.37, "onset_above_band_gap_eV": 0.28, "onset_of_direct_absorption_at_10_per_μm_eV": 4.01, "direct_absorption_at_589_nm_per_μm": 0, "efficiency_of_an_ideal_solar_cell_0.5_μm_thick_by_direct_absorption_percent": 2.4}, "structure": {"cell": {"a": 13.956, "b": 3.83, "c": 11.129}, "sites": [["Ca", "4c", 0.0978, 0.25, 0.1421], ["Ca", "4c", 0.3087, 0.25, 0.2968], ["Ca", "4c", 0.3647, 0.25, 0.9303], ["B", "4c", 0.2577, 0.25, 0.5971], ["C", "4c", 0.2981, 0.25, 0.7166], ["N", "4c", 0.2258, 0.25, 0.4824], ["Cl", "4c", 0.0593, 0.25, 0.8951], ["Cl", "4c", 0.4864, 0.25, 0.1403]], "relaxed_in": "r²SCAN", "starting_structure": "a calculated one from the Materials Project"}, "ground_state": {"method": "r²SCAN", "program": "dft", "energy_above_hull_meV_per_atom": 0, "magnetic_order": "none"}, "notes_on_the_results": {"notes": ["Every transition is moved up by 0.65 eV, which makes the least direct gap 3.08 eV, as in HSE06. That is also its band gap.", "The transition across r²SCAN's least direct gap, at Γ, is weak: its Kane energy 2|p|²/m is 0.28 eV, as a mean over polarisations (0.00 along a, 0.85 along b and 0.00 along c). The first transition at that point whose mean Kane energy is 1 eV or more lies 0.85 eV higher.", "Some polarisation reaches 1 per μm at 3.12 eV, and at 3.54 eV all of them do, a spread of 0.42 eV. By axis, it is first reached at 3.54 eV along a, 3.12 eV along b and 3.38 eV along c.", "Up to 10 eV, the mean ε₂, smoothed, has peaks of 4.8 at 4.3 eV, 3.5 at 6.9 eV and 4.3 at 7.6 eV.", "Sunlight (AM1.5G) offers 1.4 mA/cm² above the band gap of 3.08 eV, of which a film 500 nm thick on a mirror, with no reflection at its front, absorbs 1.0. With only the radiative loss of a perfect absorber with that gap, a film's efficiency would be 2.4%."]}, "run_times": {"this_property": ["HSE06 single point (32 atoms, 24 k-points): 1.7 min on 32 vCPUs (Intel Xeon).", "r²SCAN single point with independent-particle optics, 2 runs (32 atoms, 32 k-points): 51 s (1 k-point for the optics, 110 empty bands) and 18 min (177 empty bands) on 4 vCPUs.", "Together these used 2.2 vCPU-hours."]}}